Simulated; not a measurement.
{"formula": "AgSbF4", "space_group": "I4_1md", "property": "relaxed structure and formation energy", "method": {"name": "r²SCAN", "program": "dft", "known_error": "On oxides and halides in our tests, it missed measured formation enthalpies by 0.07 eV per atom and volumes by 1% on average. Its competing phases and elements may have used any of our builds. Put on one zero, their energies agreed within 0.13 meV per atom in nine of ten, but about one magnetic run in fifty ended in another state."}, "notes": ["The values with spin–orbit coupling rest on a further run, with no atom moved. All the others leave it out.", "The hull is built from a list of measured and predicted phases of these elements, in the same method. Most of those were relaxed by a learned potential and then loosely by DFT, which in a few left the potential's cell as it was.", "In our tests the cohesive energies of 22 transition metals missed by 0.4 eV per atom on average, and a compound carries its elements' errors in proportion.", "A label such as F1 counts that element's sites, in the structure's order.", "The formation energy is relative to fcc Ag, rhombohedral Sb and F₂ molecules.", "Our list of phases has no other structure of this formula, so none was compared.", "r²SCAN puts Cu's and Ag's filled d levels too high, so such a compound's gap is typically 1 to 2 eV too narrow, and can close."], "values": {"formation_energy_eV_per_atom": -1.99, "energy_above_hull_meV_per_atom": 102, "cohesive_energy_eV_per_atom": 3.48, "band_gap_eV": 2.67, "gap_is_direct": false, "least_direct_gap_eV": 3.03, "density_g_per_cm3": 4.58, "volume_Å3_per_atom": 18.46, "magnetic_order": "none", "formation_energy_with_spin_orbit_eV_per_atom": -1.98, "band_gap_with_spin_orbit_eV": 2.66, "least_direct_gap_with_spin_orbit_eV": 3.02, "dimensions_of_bonding": 3, "is_polar": true, "nearest_neighbours_Å": {"Sb–F": 1.97, "Ag–F": 2.39}, "neighbours": {"Ag": "4 F (2 at 2.39 and 2 at 2.68 Å, the nearest two 67° apart) and 1 Sb at 2.73 Å [AgF₄, flat, with angles of 67, 91, 111 and 158°; 2 more F at 2.95 Å]", "Sb": "6 F (2 at 1.97, 2 at 2.05 and 2 at 2.53 Å) and 1 Ag at 2.73 Å", "F1": "2 Sb at 2.05 and 2.53 Å and 1 Ag at 2.68 Å", "F2": "1 Sb at 1.97 Å and 1 Ag at 2.39 Å (Sb–F–Ag 105°)"}, "lowest_mixture_of_other_formulas": [{"formula": "SbF3", "space_group": "Ama2", "share_of_atoms": 0.444, "formation_energy_eV_per_atom": -2.482, "structure_is_from": "the Materials Project"}, {"formula": "AgSbF6", "space_group": "Ia-3", "share_of_atoms": 0.444, "formation_energy_eV_per_atom": -2.225, "structure_is_from": "the Materials Project"}, {"formula": "Ag", "share_of_atoms": 0.111}], "energy_above_that_mixture_meV_per_atom": 102}, "structure": {"cell": {"a": 8.465, "c": 6.183}, "sites": [["Ag", "4a", 0, 0, 0], ["Sb", "4a", 0, 0, 0.4408], ["F", "8b", 0, 0.2385, 0.4941], ["F", "8b", 0, 0.3442, 0.928]], "relaxed_in": "r²SCAN", "before_relaxation": {"source": "a calculated one from the Alexandria database", "space_group": "I4_1md", "cell": {"a": 8.185, "c": 6.706}, "sites": [["Ag", "4a", 0, 0, 0], ["Sb", "4a", 0, 0, 0.4615], ["F", "8b", 0, 0.2609, 0.4827], ["F", "8b", 0, 0.3352, 0.9368]]}}, "notes_on_the_results": {"notes": ["DFT reaches this structure both by itself and after a learned potential has taken the relaxation's first steps. No distortion of lower symmetry was looked for, except any that an order of spins or orbitals brings, so the crystal may be unstable against one.", "Through its 4 F, Ag shares edges with 2 Sb, and corners with 2 Sb. Through its 6 F, Sb shares edges with 2 Ag, and corners with 2 Ag and 4 Sb (Sb–F–Sb 160°).", "No moments survive from a start with parallel spins.", "The band gap is indirect, from Γ to a point near k = (0.21, 0.21, 0.54). The least direct gap lies at a point near k = (0, 0, 0.42). Here k is in the reciprocal axes of the conventional cell."]}, "run_times": {"relaxation_and_ground_state": ["The learned potential PET-MAD, first guess at the structure, which DFT may not use (12 atoms): 11 s on 4 vCPUs (AMD EPYC).", "r²SCAN single point, 3 runs (12 atoms): from 9 s (32 k-points) to 12 s (45 k-points, spin-polarised) on 4 vCPUs (AMD EPYC), summing to 31 s.", "r²SCAN relaxation, 3 runs (12 atoms): from 12 s (32 k-points, 4 steps) to 14 s (45 k-points, 7 steps) on 4 vCPUs (AMD EPYC), summing to 39 s.", "r²SCAN relaxation (12 atoms, 192 k-points, 2 steps): 9 s on 16 vCPUs (AMD EPYC).", "r²SCAN single point with band energies, 2 runs (12 atoms, 45 k-points): 14 s (bands at 37 k-points) and 14 s (bands at 20 k-points) on 4 vCPUs (AMD EPYC).", "r²SCAN+SOC single point with band energies (12 atoms, 32 k-points, bands at 12 k-points): 10 s on 16 vCPUs (AMD EPYC).", "Together these used 12 vCPU-minutes."]}}